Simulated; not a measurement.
{"subject": "Diffusion of Hf along the coincidence interface of Mo(110) with Ti-terminated TiN(111)", "series": ["Solutes and the host's own atoms diffusing along the coincidence interface of Mo(110) with Ti-terminated TiN(111), in which the moving element changes", "Diffusion of Hf along interfaces of Mo (bcc), in which the liner or cap changes"], "method": "Plane-wave PAW r²SCAN, at a cutoff of 510 eV, with no spin–orbit coupling, zero-point energy, tunnelling or entropy. The periodic cell has 175 sites and one defect, 7.7 Å from its images. Its size is fixed, as are the atoms at its second interface, 13.5 Å away through the Mo and 9.6 Å on the other side. The perfect crystal's cell has 128 sites, and meshes that are about as dense. A learned potential proposed the defect's forms and the hops between them, some of several atoms at once, from 4.5 Å into the Mo, where heights are negative, to 1.0 Å beyond the interface. The guest wasn't tried on the sites of the TiN or inside that, where it may lie lower. An optimiser of ours then relaxed on r²SCAN's forces the forms that might be lowest, and the forms and saddles of the lowest routes, aiming at 0.03 eV/Å, on 4 k-points and with a Gaussian smearing of 0.25 eV. Those runs had no spin. It passed by those of the host's hops that the potential, corrected by the case's DFT results, put about 0.3 eV or more under their route's top. Hops in which atoms pass from site to site in a ring round the cell were left out. Each relaxed hop was traced from end to end, in steps that move no atom by more than about 1 Å, so a short one may have no points but its ends and its top. No frequencies were calculated. Each energy is a single point on 24 k-points, with a search for lower electronic states, extrapolated from a smearing of 0.15 eV. There the program solves a few k-points and interpolates to the rest, and the search's trials take a coarser mesh. The other methods are such single points on r²SCAN's deciding structures, on 24 k-points, scaled to their own volume of Mo: PBEsol (480 eV, lengths × 0.9932) and RPBE (480 eV, lengths × 1.008). Lengths, charges and moments are r²SCAN's. A route is a chain of hops that carries Hf on without end, at least partly along the named direction, and its migration barrier is its highest point over that defect's lowest form. A guest and its vacancy or extra atom travel together, within about half the cell's width, so routes on which they part are left out. Each activation energy counts from the lowest state in its own cell, so where the interface binds the mover it can have a higher one than the crystal and still carry more. An activation energy adds the cost of forming that defect from the lowest state of Hf in the same cell, with the host's atoms taken from or given to the perfect crystal.", "known_errors": "In random cases without a gap, a second search, twice as hard and on another potential, changed the easiest direction's value by 0.03 eV on average (2% of the mean value), and by over 0.1 eV in 4 of 32, and the other direction's by 0.02 eV on average (1% of the mean value), and by over 0.1 eV in 3 of 32. In tests, mostly of metals' grain boundaries, a new search in a cell of about twice the area changed the easiest direction's value by 0.15 eV on average (8% of the mean value), and by over 0.1 eV in 7 of 12, and the other direction's by 0.13 eV on average (6% of the mean value), and by over 0.1 eV in 3 of 11. One ordered boundary or interface at 0 K isn't a real one, which is more disordered and has many routes.", "lab_check": "This sort missed its lab check, of activation energies along wires' interfaces. Differences between liners or caps were off by 0.39 eV, or 128% of their measured size. Real liners and caps are often amorphous, and ours are crystals.", "clean_interface": {"method": "r²SCAN", "surface_cells_of_wire_and_partner": [14, 13], "angle_between_their_shortest_lattice_vectors_deg": 0.8, "wire_strain_percent": 0, "partner_principal_strains_percent": [0.2, -2.7], "wire_thickness_A": 13.5, "partner_thickness_A": 9.7, "wire_atoms_in_a_full_layer": 14, "wire_atoms_added_at_the_interface": 0, "wires_outer_layers": [{"atoms": 14, "spacing_from_the_partners_first_layer_A": 2.35}], "pairs_across_the_interface": {"Mo-N": {"shortest_A": 3.59}, "Mo-Ti": {"shortest_A": 2.71, "within_3.77_A": {"pairs_per_nm2": 51.9, "mean_A": 3.07}}}, "work_of_separation_J_m2": 5.09, "work_of_parting_one_layer_within_the_wire_J_m2": 6.05, "found_by": "learned potentials' searches over translations and the number of the wire's atoms, with the lowest forms relaxed in r²SCAN. The orientation and termination were chosen, and the interface was kept sharp."}, "in_the_perfect_crystal": [{"defect": "Hf on a site", "searched": {"PET-MAD": {"starts": 5, "forms": 1}, "r²SCAN": {"forms": 1}}, "forms": [{"form": "A", "Hf": {"neighbours_A": {"Mo": [2.78, 2.78, 2.78, 2.78, 2.78, 2.78, 2.78, 2.78, 3.16, 3.16, 3.16, 3.16, 3.16, 3.16]}, "next_atom_beyond_those_A": 4.46, "Voronoi_volume_A3": 16.3, "from_the_nearest_Mo_site_A": 0.0, "Bader_charge_e": 1.18}, "over_the_lowest_form_eV": {"r²SCAN": 0.0}}], "lowest_form_over_the_lowest_state_of_Hf_here_eV": {"r²SCAN": 0.0, "PBEsol": 0.0, "RPBE": 0.0}}, {"defect": "Hf in place of Mo, with one Mo vacancy", "searched": {"PET-MAD": {"starts": 25, "forms": 6, "paths": 16}, "r²SCAN": {"forms": 4, "paths": 2, "further_tops_looked_at": 1}}, "forms": [{"form": "A", "Hf": {"neighbours_A": {"Mo": [2.75, 2.75, 2.75, 2.82, 2.82, 2.83, 2.93, 3.07, 3.08, 3.08, 3.24, 3.24, 3.24]}, "next_atom_beyond_those_A": 4.27, "Voronoi_volume_A3": 18.5, "from_the_nearest_Mo_site_A": 0.19, "Bader_charge_e": 1.23}, "emptiest_Mo_site_before_it_was_emptied": {"neighbours_A": {"Mo": [2.73, 2.73, 2.73, 2.73, 2.73, 2.73, 2.73, 2.73, 3.15, 3.15, 3.15, 3.15, 3.15, 3.15]}, "next_atom_beyond_those_A": 4.46, "Voronoi_volume_A3": 15.6}, "nearest_atom_to_that_site_now_A": 2.54, "Hf_to_that_A": 2.54, "over_the_lowest_form_eV": {"r²SCAN": 0.0}}, {"form": "B", "Hf": {"neighbours_A": {"Mo": [2.78, 2.78, 2.78, 2.78, 2.78, 2.78, 2.79, 2.79, 3.15, 3.15, 3.15, 3.15, 3.17, 3.17]}, "next_atom_beyond_those_A": 4.45, "Voronoi_volume_A3": 16.3, "from_the_nearest_Mo_site_A": 0.01, "Bader_charge_e": 1.19}, "emptiest_Mo_site_before_it_was_emptied": {"neighbours_A": {"Mo": [2.73, 2.73, 2.73, 2.73, 2.73, 2.73, 2.73, 2.73, 3.15, 3.15, 3.15, 3.15, 3.15, 3.15]}, "next_atom_beyond_those_A": 4.46, "Voronoi_volume_A3": 15.6}, "nearest_atom_to_that_site_now_A": 2.68, "Hf_to_that_A": 4.44, "over_the_lowest_form_eV": {"r²SCAN": 0.13}}], "lowest_form_over_the_lowest_state_of_Hf_here_eV": {"r²SCAN": 2.96, "PBEsol": 2.89, "RPBE": 2.65}, "main_hops": [{"hop": 1, "between_forms": ["A", "A"], "atoms_that_move_A": [["Hf", 2.34]], "Hf_at_the_top": {"neighbours_A": {"Mo": [2.74, 2.74, 2.74, 2.74, 2.74, 2.74]}, "next_atom_beyond_those_A": 3.39, "Voronoi_volume_A3": 20.3, "Bader_charge_e": 1.22}, "top_over_its_two_ends_eV": {"r²SCAN": [0.93, 0.93]}, "top_over_the_lowest_form_eV": {"r²SCAN": 0.93}}, {"hop": 2, "between_forms": ["A", "B"], "atoms_that_move_A": [["Mo", 2.66]], "Mo_at_the_top": {"neighbours_A": {"Mo": [2.64, 2.67, 2.67, 2.71, 2.72, 2.74]}, "next_atom_beyond_those_A": 3.14, "Voronoi_volume_A3": 19.3, "Bader_charge_e": 0.06}, "top_over_its_two_ends_eV": {"r²SCAN": [1.44, 1.31]}, "top_over_the_lowest_form_eV": {"r²SCAN": 1.44}}], "lowest_route_in_any_direction": {"hops_in_a_repeat": 7, "repeat_A": 2.74, "highest_hop": 2, "migration_barrier_eV": {"r²SCAN": 1.44, "PBEsol": 1.33, "RPBE": 1.28}}}, {"defect": "Hf as an interstitial, or on a site beside an interstitial Mo atom", "not_calculated": "The learned potential put this defect's forms, and any routes that it found, over 1 eV above another's."}], "at_the_interface": [{"defect": "Hf on a site", "searched": {"PET-MAD": {"starts": 44, "forms": 28}, "r²SCAN": {"forms": 19}}, "forms": [{"form": "A", "Hf": {"height_A": -3.38, "neighbours_A": {"Mo": [2.72, 2.77, 2.78, 2.78, 2.78, 2.78, 2.79, 2.8, 3.14, 3.15, 3.16, 3.16, 3.17, 3.17]}, "next_atom_beyond_those_A": 4.39, "Voronoi_volume_A3": 16.3, "from_the_nearest_Mo_site_A": 0.01, "Bader_charge_e": 1.17}, "over_the_lowest_form_eV": {"r²SCAN": 0.0}}, {"form": "B", "Hf": {"height_A": -1.16, "neighbours_A": {"Mo": [2.76, 2.78, 2.79, 2.81, 2.82, 2.83, 3.15, 3.15, 3.16, 3.17], "Ti": [2.8, 2.99, 3.06]}, "next_atom_beyond_those_A": 3.8, "Voronoi_volume_A3": 17.1, "from_the_nearest_Mo_site_A": 0.05, "Bader_charge_e": 0.84}, "over_the_lowest_form_eV": {"r²SCAN": 0.08}}], "lowest_form_over_the_lowest_state_of_Hf_here_eV": {"r²SCAN": 0.0, "PBEsol": 0.0, "RPBE": 0.0}}, {"defect": "Hf in place of Mo, with one Mo vacancy", "searched": {"PET-MAD": {"starts": 312, "forms": 354, "paths": 1069}, "r²SCAN": {"forms": 50, "paths": 19, "further_tops_looked_at": 25}}, "forms": [{"form": "A", "Hf": {"height_A": -1.19, "neighbours_A": {"Mo": [2.73, 2.74, 2.86, 2.88, 3.0, 3.01, 3.12, 3.29], "Ti": [2.81, 2.93]}, "next_atom_beyond_those_A": 3.42, "Voronoi_volume_A3": 19.7, "from_the_nearest_Mo_site_A": 0.27, "Bader_charge_e": 0.79}, "emptiest_Mo_site_before_it_was_emptied": {"height_A": -1.21, "neighbours_A": {"Mo": [2.68, 2.68, 2.69, 2.71, 2.74, 2.75, 3.12, 3.14, 3.19, 3.22], "Ti": [2.73, 3.05, 3.12]}, "next_atom_beyond_those_A": 3.61, "Voronoi_volume_A3": 16.2}, "nearest_atom_to_that_site_now_A": 2.42, "Hf_to_that_A": 2.42, "over_the_lowest_form_eV": {"r²SCAN": 0.0}}, {"form": "B", "Hf": {"height_A": -1.19, "neighbours_A": {"Mo": [2.73, 2.73, 2.87, 2.88, 2.99, 3.02, 3.12, 3.3], "Ti": [2.79, 2.96, 3.34]}, "next_atom_beyond_those_A": 3.42, "Voronoi_volume_A3": 19.7, "from_the_nearest_Mo_site_A": 0.38, "Bader_charge_e": 0.8}, "emptiest_Mo_site_before_it_was_emptied": {"height_A": -1.2, "neighbours_A": {"Mo": [2.66, 2.69, 2.71, 2.71, 2.73, 2.75, 3.13, 3.14, 3.15, 3.22], "Ti": [2.72, 3.0, 3.15]}, "next_atom_beyond_those_A": 3.6, "Voronoi_volume_A3": 16.1}, "nearest_atom_to_that_site_now_A": 2.31, "Hf_to_that_A": 2.31, "over_the_lowest_form_eV": {"r²SCAN": 0.02}}, {"form": "C", "Hf": {"height_A": -1.19, "neighbours_A": {"Mo": [2.78, 2.79, 2.8, 2.84, 2.94, 3.04, 3.17, 3.24, 3.26], "Ti": [2.84, 2.89, 3.45, 3.48]}, "next_atom_beyond_those_A": 3.65, "Voronoi_volume_A3": 19.3, "from_the_nearest_Mo_site_A": 0.16, "Bader_charge_e": 0.84}, "emptiest_Mo_site_before_it_was_emptied": {"height_A": -1.2, "neighbours_A": {"Mo": [2.66, 2.69, 2.71, 2.71, 2.73, 2.75, 3.13, 3.14, 3.15, 3.22], "Ti": [2.72, 3.0, 3.15]}, "next_atom_beyond_those_A": 3.6, "Voronoi_volume_A3": 16.1}, "nearest_atom_to_that_site_now_A": 2.59, "Hf_to_that_A": 2.59, "over_the_lowest_form_eV": {"r²SCAN": 0.03}}, {"form": "D", "Hf": {"height_A": -3.39, "neighbours_A": {"Mo": [2.7, 2.75, 2.77, 2.8, 2.83, 2.84, 2.92, 3.02, 3.08, 3.1, 3.22, 3.22, 3.23]}, "next_atom_beyond_those_A": 4.27, "Voronoi_volume_A3": 18.2, "from_the_nearest_Mo_site_A": 0.17, "Bader_charge_e": 1.22}, "emptiest_Mo_site_before_it_was_emptied": {"height_A": -3.43, "neighbours_A": {"Mo": [2.71, 2.71, 2.72, 2.72, 2.72, 2.73, 2.74, 2.77, 3.13, 3.13, 3.13, 3.14, 3.16, 3.16]}, "next_atom_beyond_those_A": 4.44, "Voronoi_volume_A3": 15.6}, "nearest_atom_to_that_site_now_A": 2.56, "Hf_to_that_A": 2.56, "over_the_lowest_form_eV": {"r²SCAN": 0.38}}, {"form": "E", "Hf": {"height_A": -3.37, "neighbours_A": {"Mo": [2.76, 2.77, 2.78, 2.78, 2.79, 2.8, 2.8, 2.83, 3.11, 3.14, 3.17, 3.18, 3.18]}, "next_atom_beyond_those_A": 4.38, "Voronoi_volume_A3": 16.9, "from_the_nearest_Mo_site_A": 0.08, "Bader_charge_e": 1.06}, "emptiest_Mo_site_before_it_was_emptied": {"height_A": -1.2, "neighbours_A": {"Mo": [2.66, 2.69, 2.71, 2.71, 2.73, 2.75, 3.13, 3.14, 3.15, 3.22], "Ti": [2.72, 3.0, 3.15]}, "next_atom_beyond_those_A": 3.6, "Voronoi_volume_A3": 16.1}, "nearest_atom_to_that_site_now_A": 2.65, "Hf_to_that_A": 3.06, "over_the_lowest_form_eV": {"r²SCAN": 0.49}}, {"form": "F", "Hf": {"height_A": -3.43, "neighbours_A": {"Mo": [2.74, 2.75, 2.75, 2.79, 2.81, 2.87, 2.91, 3.06, 3.08, 3.1, 3.21, 3.22, 3.25]}, "next_atom_beyond_those_A": 4.28, "Voronoi_volume_A3": 18.3, "from_the_nearest_Mo_site_A": 0.18, "Bader_charge_e": 1.2}, "emptiest_Mo_site_before_it_was_emptied": {"height_A": -3.39, "neighbours_A": {"Mo": [2.66, 2.72, 2.72, 2.73, 2.73, 2.73, 2.74, 2.76, 3.12, 3.14, 3.14, 3.14, 3.15, 3.15]}, "next_atom_beyond_those_A": 4.38, "Voronoi_volume_A3": 15.5}, "nearest_atom_to_that_site_now_A": 2.56, "Hf_to_that_A": 2.56, "over_the_lowest_form_eV": {"r²SCAN": 0.58}}], "lowest_form_over_the_lowest_state_of_Hf_here_eV": {"r²SCAN": 2.56, "PBEsol": 2.54, "RPBE": 2.28}, "main_hops": [{"hop": 1, "between_forms": ["D", "F"], "atoms_that_move_A": [["Hf", 2.39]], "Hf_at_the_top": {"height_A": -3.41, "neighbours_A": {"Mo": [2.69, 2.71, 2.72, 2.72, 2.72, 2.74]}, "next_atom_beyond_those_A": 3.34, "Voronoi_volume_A3": 20.0, "Bader_charge_e": 1.18}, "top_over_its_two_ends_eV": {"r²SCAN": [1.13, 0.92]}, "top_over_the_lowest_form_eV": {"r²SCAN": 1.51}}, {"hop": 2, "between_forms": ["E", "one that isn't listed"], "atoms_that_move_A": [["Mo", 2.78]], "Mo_at_the_top": {"height_A": -2.63, "neighbours_A": {"Mo": [2.59, 2.61, 2.73, 2.74, 2.92, 3.01, 3.15, 3.22], "Hf": [2.7]}, "next_atom_beyond_those_A": 3.53, "Voronoi_volume_A3": 19.1, "Bader_charge_e": -0.05}, "top_over_the_lowest_form_eV": {"r²SCAN": 1.7}}, {"hop": 3, "between_forms": ["one that isn't listed", "one that isn't listed"], "atoms_that_move_A": [["Mo", 2.82]], "Mo_at_the_top": {"height_A": -2.59, "neighbours_A": {"Mo": [2.55, 2.6, 2.7, 2.77, 2.93, 3.01, 3.17], "Hf": [2.73]}, "next_atom_beyond_those_A": 3.26, "Voronoi_volume_A3": 19.3, "Bader_charge_e": -0.02}, "top_over_the_lowest_form_eV": {"r²SCAN": 1.71}}, {"hop": 4, "between_forms": ["one that isn't listed", "D"], "atoms_that_move_A": [["Mo", 2.74]], "Mo_at_the_top": {"height_A": -2.61, "neighbours_A": {"Mo": [2.55, 2.59, 2.73, 2.76, 2.93, 2.99, 3.18], "Hf": [2.73]}, "next_atom_beyond_those_A": 3.24, "Voronoi_volume_A3": 19.0, "Bader_charge_e": -0.04}, "top_over_the_lowest_form_eV": {"r²SCAN": 1.71}}, {"hop": 5, "between_forms": ["E", "F"], "atoms_that_move_A": [["Mo", 2.71]], "Mo_at_the_top": {"height_A": -2.55, "neighbours_A": {"Mo": [2.6, 2.62, 2.67, 2.73, 2.89, 3.04, 3.19, 3.26], "Hf": [2.71]}, "next_atom_beyond_those_A": 3.48, "Voronoi_volume_A3": 19.4, "Bader_charge_e": -0.02}, "top_over_its_two_ends_eV": {"r²SCAN": [1.23, 1.13]}, "top_over_the_lowest_form_eV": {"r²SCAN": 1.72}}], "lowest_route_along_[-111]": {"hops_in_a_repeat": 19, "repeat_A": {"[-111]": 7.28, "[1-12]": 2.57}, "highest_hop": 5, "migration_barrier_eV": {"r²SCAN": 1.72, "PBEsol": 1.64, "RPBE": 1.59}}, "lowest_route_along_[1-12]": {"hops_in_a_repeat": 19, "repeat_A": {"[-111]": 7.28, "[1-12]": 2.57}, "highest_hop": 5, "migration_barrier_eV": {"r²SCAN": 1.72, "PBEsol": 1.64, "RPBE": 1.59}}}, {"defect": "Hf as an interstitial, or on a site beside an interstitial Mo atom", "not_calculated": "The learned potential put this defect's forms, and any routes that it found, over 1 eV above another's."}], "result": {"in the perfect crystal": {"carried_in_r²SCAN_by": "Hf in place of Mo, with one Mo vacancy", "activation_energy_eV": {"r²SCAN": 4.39, "PBEsol": 4.22, "RPBE": 3.94}}, "along [-111]": {"carried_in_r²SCAN_by": "Hf in place of Mo, with one Mo vacancy", "activation_energy_eV": {"r²SCAN": 4.27, "PBEsol": 4.19, "RPBE": 3.87}}, "along [1-12]": {"carried_in_r²SCAN_by": "Hf in place of Mo, with one Mo vacancy", "activation_energy_eV": {"r²SCAN": 4.27, "PBEsol": 4.19, "RPBE": 3.87}}, "segregation_energy_eV_negative_if_bound": {"r²SCAN": 0.16, "PBEsol": 0.14, "RPBE": 0.16}, "easiest_top_over_the_lowest_state_in_the_perfect_crystal_eV": {"r²SCAN": 4.43, "PBEsol": 4.33, "RPBE": 4.03}, "easiest_direction_less_the_perfect_crystal_eV": {"r²SCAN": -0.12, "PBEsol": -0.04, "RPBE": -0.07}, "agreement": "In r²SCAN and RPBE the activation energy is lower along the interface. In PBEsol the difference is within 0.05 eV of zero. They span 0.08 eV, or 67% of the largest.", "with_the_segregation_energy_counted": {"about": "That difference plus the segregation energy is the change in the activation energy of the flux of Hf, while it's dilute and in equilibrium with the perfect crystal. A strongly bound one soon fills its sites, and then gains less.", "easiest_direction_less_the_perfect_crystal_eV": {"r²SCAN": 0.04, "PBEsol": 0.1, "RPBE": 0.09}, "agreement": "In PBEsol and RPBE that flux has a higher activation energy along the interface. In r²SCAN the difference is within 0.05 eV of zero. They span 0.06 eV, or 60% of the largest."}, "log10_rates": {"about": "The common logarithm of (kT/h) exp(−E/kT), per second, with that activation energy as E. The prefactor is assumed, and entropies and correlation are left out, so it may be off by a few powers of ten.", "at_100_C": {"easiest direction": {"r²SCAN": -44.8, "PBEsol": -43.7, "RPBE": -39.4, "spread": 5.4}, "perfect crystal": {"r²SCAN": -46.4, "PBEsol": -44.1, "RPBE": -40.3, "spread": 6.1}}, "at_400_C": {"easiest direction": {"r²SCAN": -18.8, "PBEsol": -18.2, "RPBE": -15.8, "spread": 3.0}, "perfect crystal": {"r²SCAN": -19.7, "PBEsol": -18.4, "RPBE": -16.4, "spread": 3.3}}}}, "structures": {"of": "Hf in place of Mo, with one Mo vacancy, at the interface, relaxed in r²SCAN", "cell_A": [[7.2762, 2.5725, 0.0], [-1.819, 12.8626, 0.0], [1.4082, 1.3979, 23.1221]], "interface_at_z_A": 11.56, "symbols": "N N N N N N N N N N N N N Ti Ti Ti Ti Ti Ti Ti Ti Ti Ti Ti Ti Ti Mo Mo Mo Mo Mo Mo Mo Mo Mo Mo Mo Mo Mo Mo Ti Ti Ti Ti Ti Ti Ti Ti Ti Ti Ti Ti Ti N N N N N N N N N N N N N Ti Ti Ti Ti Ti Ti Ti Ti Ti Ti Ti Ti Ti N N N N N N N N N N N N N Ti Ti Ti Ti Ti Ti Ti Ti Ti Ti Ti Ti Ti Mo Mo Mo Mo Mo Mo Mo Mo Mo Mo Mo Mo Mo Mo Mo Mo Mo Mo Mo Mo Mo Mo Mo Mo Mo Mo Mo Mo Mo Mo Mo Mo Mo Mo Mo Mo Mo Mo Mo Mo Mo Mo Mo Mo Mo Mo Mo Mo Mo Mo Mo Mo Mo Mo Mo Mo Mo Mo Mo Mo Mo Mo Mo Mo Mo Mo Mo Mo Hf", "lowest_form_A": [[0.02, 13.75, 18.85], [1.5, 11.16, 18.86], [6.19, 3.46, 18.85], [5.85, 13.73, 18.86], [7.36, 11.15, 18.87], [1.68, 6.02, 18.86], [2.94, 13.74, 18.85], [4.42, 11.15, 18.86], [5.99, 8.58, 18.86], [7.6, 6.03, 18.85], [3.03, 8.58, 18.87], [4.64, 6.02, 18.85], [3.26, 3.46, 18.85], [1.85, 2.61, 20.04], [1.47, 12.88, 20.05], [6.18, 5.19, 20.03], [5.85, 15.46, 20.05], [-0.0, 10.3, 20.05], [1.55, 7.74, 20.03], [4.77, 2.6, 20.05], [4.37, 12.88, 20.05], [5.86, 10.31, 20.04], [7.5, 7.76, 20.02], [2.92, 10.3, 20.05], [4.52, 7.74, 20.02], [3.21, 5.19, 20.02], [-0.44, 14.19, 22.39], [3.23, 3.9, 22.43], [2.43, 6.52, 22.39], [1.53, 9.12, 22.4], [0.56, 11.66, 22.37], [5.93, 3.9, 22.41], [5.13, 6.5, 22.4], [4.26, 9.12, 22.4], [3.32, 11.68, 22.38], [2.31, 14.2, 22.38], [7.82, 6.48, 22.42], [6.98, 9.1, 22.39], [6.07, 11.69, 22.39], [5.07, 14.22, 22.37], [4.38, 12.92, 12.81], [5.99, 10.29, 12.78], [1.4, 12.9, 12.72], [3.0, 10.3, 12.68], [4.66, 7.75, 12.75], [6.18, 5.18, 12.73], [0.04, 10.31, 12.75], [1.69, 7.74, 12.75], [3.27, 5.18, 12.73], [4.7, 2.6, 12.73], [0.34, 5.17, 12.74], [1.81, 2.6, 12.73], [5.8, 15.48, 12.74], [2.94, 12.03, 13.87], [4.51, 9.48, 13.91], [0.01, 12.03, 13.94], [1.58, 9.47, 13.91], [3.17, 6.9, 13.91], [4.69, 4.32, 13.92], [5.89, 12.03, 13.94], [0.22, 6.9, 13.92], [1.77, 4.33, 13.92], [3.25, 1.74, 13.93], [6.11, 6.9, 13.92], [7.61, 4.32, 13.93], [4.36, 14.62, 13.95], [2.91, 13.74, 15.12], [4.45, 11.18, 15.12], [-0.02, 13.75, 15.13], [1.52, 11.18, 15.11], [3.08, 8.61, 15.13], [4.63, 6.04, 15.13], [5.85, 13.74, 15.14], [0.13, 8.61, 15.13], [1.69, 6.05, 15.13], [3.22, 3.47, 15.13], [6.03, 8.62, 15.14], [7.57, 6.04, 15.13], [6.15, 3.46, 15.13], [1.48, 12.88, 16.39], [3.0, 10.32, 16.39], [5.83, 15.46, 16.4], [0.07, 10.31, 16.4], [1.63, 7.74, 16.39], [3.2, 5.17, 16.38], [4.4, 12.88, 16.4], [5.95, 10.32, 16.39], [7.53, 7.74, 16.38], [1.79, 2.6, 16.39], [4.58, 7.74, 16.38], [6.13, 5.18, 16.38], [4.72, 2.6, 16.39], [1.47, 14.6, 17.65], [2.97, 12.02, 17.65], [7.63, 4.32, 17.66], [0.05, 12.02, 17.65], [1.56, 9.44, 17.64], [3.12, 6.88, 17.64], [4.4, 14.6, 17.66], [5.9, 12.01, 17.65], [7.45, 9.44, 17.64], [1.75, 4.31, 17.65], [4.5, 9.44, 17.64], [6.07, 6.88, 17.64], [4.69, 4.32, 17.66], [4.6, 14.11, 1.47], [0.96, 1.24, 1.5], [0.06, 3.82, 1.52], [6.45, 8.96, 1.49], [5.52, 11.55, 1.47], [1.87, 14.1, 1.48], [2.78, 3.82, 1.52], [1.9, 6.39, 1.51], [0.98, 8.97, 1.47], [0.06, 11.54, 1.47], [5.5, 3.82, 1.5], [4.62, 6.39, 1.52], [3.72, 8.97, 1.48], [2.79, 11.54, 1.46], [3.7, 12.82, 3.7], [5.52, 15.39, 3.72], [6.44, 5.1, 3.73], [5.52, 7.68, 3.72], [4.62, 10.25, 3.7], [0.97, 12.82, 3.7], [1.88, 2.53, 3.72], [0.98, 5.1, 3.72], [0.07, 7.67, 3.7], [-0.84, 10.25, 3.71], [4.61, 2.53, 3.72], [3.7, 5.1, 3.73], [2.78, 7.67, 3.71], [1.89, 10.25, 3.71], [2.79, 11.54, 5.93], [4.61, 14.1, 5.95], [5.52, 3.81, 5.97], [4.62, 6.38, 5.95], [3.71, 8.96, 5.94], [0.07, 11.52, 5.96], [0.99, 1.23, 5.97], [0.07, 3.81, 5.96], [6.45, 8.96, 5.94], [5.53, 11.53, 5.91], [1.88, 14.1, 5.95], [2.8, 3.81, 5.96], [1.89, 6.39, 5.96], [0.98, 8.96, 5.94], [1.91, 10.24, 8.19], [3.75, 12.84, 8.12], [4.63, 2.52, 8.19], [3.7, 5.08, 8.2], [2.76, 7.65, 8.15], [-0.82, 10.27, 8.13], [5.56, 15.41, 8.18], [6.44, 5.09, 8.2], [5.51, 7.65, 8.17], [4.58, 10.21, 8.07], [1.04, 12.8, 8.2], [1.9, 2.52, 8.2], [0.97, 5.08, 8.18], [0.03, 7.67, 8.16], [0.97, 8.96, 10.37], [2.01, 14.08, 10.38], [2.79, 3.79, 10.41], [1.8, 6.33, 10.38], [4.7, 14.22, 10.39], [5.56, 3.81, 10.42], [4.54, 6.35, 10.39], [3.62, 8.86, 10.39], [0.19, 11.56, 10.37], [1.07, 1.25, 10.41], [7.3, 6.36, 10.4], [6.38, 8.89, 10.37], [5.24, 11.54, 10.37]], "top_of_the_easiest_route_A": [[0.02, 13.75, 18.85], [1.5, 11.16, 18.86], [6.19, 3.46, 18.85], [5.85, 13.73, 18.86], [7.36, 11.15, 18.87], [1.68, 6.02, 18.86], [2.94, 13.74, 18.85], [4.42, 11.15, 18.86], [5.99, 8.58, 18.86], [7.6, 6.03, 18.85], [3.03, 8.58, 18.87], [4.64, 6.02, 18.85], [3.26, 3.46, 18.85], [1.85, 2.61, 20.04], [1.47, 12.88, 20.05], [6.18, 5.19, 20.03], [5.85, 15.46, 20.05], [-0.0, 10.3, 20.05], [1.55, 7.74, 20.03], [4.77, 2.6, 20.05], [4.37, 12.88, 20.05], [5.86, 10.31, 20.04], [7.5, 7.76, 20.02], [2.92, 10.3, 20.05], [4.52, 7.74, 20.02], [3.21, 5.19, 20.02], [-0.44, 14.19, 22.39], [3.23, 3.9, 22.43], [2.43, 6.52, 22.39], [1.53, 9.12, 22.4], [0.56, 11.66, 22.37], [5.93, 3.9, 22.41], [5.13, 6.5, 22.4], [4.26, 9.12, 22.4], [3.32, 11.68, 22.38], [2.31, 14.2, 22.38], [7.82, 6.48, 22.42], [6.98, 9.1, 22.39], [6.07, 11.69, 22.39], [5.07, 14.22, 22.37], [4.39, 12.9, 12.72], [6.03, 10.32, 12.76], [1.48, 12.91, 12.74], [3.04, 10.31, 12.76], [4.68, 7.76, 12.74], [6.18, 5.19, 12.74], [0.06, 10.32, 12.67], [1.72, 7.76, 12.74], [3.28, 5.19, 12.74], [4.72, 2.62, 12.74], [0.35, 5.18, 12.74], [1.82, 2.61, 12.75], [5.78, 15.49, 12.74], [2.97, 12.04, 13.93], [4.56, 9.48, 13.92], [0.02, 12.04, 13.86], [1.58, 9.48, 13.9], [3.18, 6.92, 13.91], [4.7, 4.34, 13.94], [5.93, 12.05, 13.9], [0.24, 6.91, 13.91], [1.78, 4.34, 13.93], [3.27, 1.74, 13.94], [6.13, 6.91, 13.92], [7.62, 4.33, 13.93], [4.38, 14.61, 13.94], [2.93, 13.75, 15.14], [4.48, 11.19, 15.13], [-0.01, 13.74, 15.12], [1.52, 11.18, 15.11], [3.1, 8.62, 15.13], [4.64, 6.05, 15.14], [5.88, 13.75, 15.11], [0.15, 8.62, 15.13], [1.71, 6.05, 15.13], [3.23, 3.47, 15.14], [6.04, 8.63, 15.14], [7.58, 6.04, 15.14], [6.16, 3.47, 15.13], [1.48, 12.89, 16.39], [3.02, 10.32, 16.39], [5.83, 15.46, 16.39], [0.08, 10.32, 16.39], [1.64, 7.75, 16.39], [3.2, 5.18, 16.39], [4.42, 12.89, 16.39], [5.96, 10.32, 16.39], [7.54, 7.75, 16.39], [1.8, 2.6, 16.39], [4.58, 7.75, 16.39], [6.14, 5.18, 16.39], [4.73, 2.6, 16.39], [1.47, 14.6, 17.66], [2.98, 12.02, 17.65], [7.64, 4.32, 17.66], [0.05, 12.02, 17.65], [1.57, 9.44, 17.64], [3.12, 6.88, 17.64], [4.4, 14.6, 17.65], [5.91, 12.02, 17.64], [7.45, 9.45, 17.64], [1.75, 4.32, 17.65], [4.51, 9.44, 17.64], [6.08, 6.88, 17.64], [4.7, 4.32, 17.65], [4.58, 14.1, 1.48], [0.94, 1.23, 1.5], [0.04, 3.8, 1.53], [6.43, 8.95, 1.49], [5.5, 11.53, 1.47], [1.85, 14.09, 1.49], [2.76, 3.8, 1.52], [1.88, 6.38, 1.51], [0.96, 8.96, 1.48], [0.03, 11.53, 1.47], [5.48, 3.8, 1.51], [4.6, 6.37, 1.52], [3.7, 8.96, 1.48], [2.77, 11.53, 1.47], [3.66, 12.8, 3.71], [5.48, 15.37, 3.72], [6.41, 5.06, 3.74], [5.49, 7.65, 3.72], [4.58, 10.22, 3.7], [0.93, 12.8, 3.71], [1.85, 2.5, 3.74], [0.94, 5.07, 3.73], [0.03, 7.66, 3.72], [-0.88, 10.23, 3.7], [4.57, 2.5, 3.73], [3.67, 5.07, 3.74], [2.76, 7.64, 3.71], [1.85, 10.22, 3.69], [2.75, 11.54, 5.9], [4.55, 14.08, 5.94], [5.46, 3.78, 5.97], [4.58, 6.35, 5.95], [3.67, 8.92, 5.93], [0.01, 11.51, 5.95], [0.96, 1.19, 6.0], [0.02, 3.78, 5.97], [6.4, 8.91, 5.94], [5.47, 11.5, 5.92], [1.83, 14.05, 6.0], [2.75, 3.77, 5.98], [1.84, 6.34, 5.95], [0.91, 8.9, 5.89], [3.68, 12.8, 8.19], [4.56, 2.46, 8.22], [3.64, 5.07, 8.2], [2.74, 7.59, 8.16], [-0.94, 10.2, 8.12], [5.43, 15.37, 8.15], [6.37, 5.07, 8.21], [5.45, 7.64, 8.18], [4.59, 10.2, 8.13], [0.61, 12.47, 9.01], [1.84, 2.49, 8.23], [0.91, 5.05, 8.2], [-0.02, 7.64, 8.16], [0.82, 8.94, 10.41], [2.81, 11.63, 10.39], [2.02, 14.19, 10.49], [2.74, 3.8, 10.43], [1.76, 6.34, 10.39], [5.44, 11.52, 10.38], [4.81, 14.16, 10.38], [5.52, 3.82, 10.42], [4.5, 6.34, 10.4], [3.57, 8.94, 10.39], [1.01, 1.28, 10.41], [7.25, 6.37, 10.42], [6.3, 8.9, 10.39], [1.83, 10.21, 8.13]]}, "run_times": ["search for forms and paths on the learned potential PET-MAD, 18 runs (127 to 175 atoms): 2 to 3,413 s each on 8 vCPUs (AMD EPYC, Intel Xeon).", "search for forms and paths on the learned potential PET-MAD, 2 runs (174 to 176 atoms): 4,245 to 7,108 s each on 16 vCPUs (AMD EPYC, Intel Xeon).", "force constants on the learned potential PET-MAD, from which DFT's optimiser starts, 20 runs (174 to 175 atoms): 33 to 322 s each on 8 vCPUs (AMD EPYC, Intel Xeon).", "r²SCAN relaxations of forms, paths and saddles in the DFT code, 22 runs (174 to 175 atoms): 18 to 322 s each on one H100.", "r²SCAN single point, with a search for lower electronic states, in the DFT code, 18 runs (127 to 175 atoms): 35 to 65 s each on one H100.", "PBEsol stresses of the perfect crystal, for its lattice, in the DFT code (1 atoms): 5 s on 16 vCPUs (AMD EPYC).", "PBEsol single point, with a search for lower electronic states, in the DFT code, 8 runs (127 to 175 atoms): 28 to 40 s each on one H100.", "RPBE stresses of the perfect crystal, for its lattice, in the DFT code (1 atoms): 4 s on 16 vCPUs (AMD EPYC).", "RPBE single point, with a search for lower electronic states, in the DFT code, 8 runs (127 to 175 atoms): 18 to 35 s each on one H100.", "r²SCAN single point, with a search for lower electronic states, in the DFT code (175 atoms): 56 s on one H200.", "PBEsol single point, with a search for lower electronic states, in the DFT code (175 atoms): 27 s on one H200.", "RPBE single point, with a search for lower electronic states, in the DFT code (175 atoms): 27 s on one H200.", "r²SCAN relaxations of forms, paths and saddles in the DFT code, 4 runs (127 to 128 atoms): 708 to 1,714 s each on 8 vCPUs (AMD EPYC 9755).", "r²SCAN relaxations of forms, paths and saddles in the DFT code, in which at least one calculation stopped for want of memory, 2 runs: 975 to 1,229 s each on 8 vCPUs (AMD EPYC 9755).", "r²SCAN relaxations of forms, paths and saddles in the DFT code, 2 runs (127 atoms): 698 to 820 s each on 16 vCPUs (Intel Xeon 6975P-C).", "r²SCAN single point, with a search for lower electronic states, in the DFT code (128 atoms): 387 s on 16 vCPUs (AMD EPYC).", "PBEsol single point, with a search for lower electronic states, in the DFT code (128 atoms): 217 s on 16 vCPUs (AMD EPYC).", "RPBE single point, with a search for lower electronic states, in the DFT code (128 atoms): 160 s on 16 vCPUs (AMD EPYC)."]}